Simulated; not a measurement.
{"formula": "CuGaTeSe", "space_group": "I2_12_12_1", "property": "spin–orbit splittings at the band edges", "method": {"name": "r²SCAN with spin–orbit coupling", "program": "dft", "known_error": "In our tests on 11 semiconductors with no atom heavier than tellurium, r²SCAN's split-off energies were typically 5% under the measured ones (in Carrier and Wei, arXiv:cond-mat/0403409), while its gaps are usually too narrow, and its spin splittings have had only one test against measurement (Sakano et al., arXiv:1205.3005)."}, "notes": ["The bands, and so the gap, were made self-consistent with spin–orbit coupling, with no atom moved.", "The remaining notes are on the crystal's structure and ground state.", "r²SCAN+rVV10 puts Cu's and Ag's filled d levels too high, so such a compound's gap is typically 0.6 to 1.1 eV too narrow, and can close.", "With spin–orbit coupling a gap in r²SCAN+rVV10 is usually too narrow, so it needn't be nearer the real one than the gap without."], "caution": "Some of these results are doubtful; see the notes after them.", "structure": {"cell": {"a": 5.789, "b": 5.816, "c": 11.484}, "sites": [["Cu", "4c", 0, 0.25, 0.1121], ["Ga", "4c", 0, 0.25, 0.6184], ["Te", "4a", 0.7656, 0, 0.25], ["Se", "4b", 0.25, 0.0001, 0]], "relaxed_in": "r²SCAN+rVV10", "starting_structure": "a calculated one from the Materials Project"}, "values": {"r²SCAN_gap_without_the_coupling_eV": 0.58, "r²SCAN_gap_with_the_coupling_eV": 0.46, "valence_top_at": "Γ", "conduction_bottom_at": "Γ", "valence_split_off_energy_eV": 0.36, "valence_spin_splitting_meV": 0, "valence_spin_splitting_coefficient_α_eV_Å": 0.15, "conduction_spin_splitting_meV": 0, "conduction_spin_splitting_coefficient_α_eV_Å": 0.13}, "measured": ["Measured on CuGaSeTe (I-42d): band gap 1.5 eV (film, optical transmittance and reflectance).", "Measured on CuGaSeTe (I-42d): band gap 1.4 eV (film, optical transmittance and reflectance)."], "ground_state": {"method": "r²SCAN+rVV10", "program": "dft", "energy_above_hull_meV_per_atom": 24, "magnetic_order": "none"}, "notes_on_the_results": {"notes": ["r²SCAN's gap with the coupling, 0.46 eV, is well under HSE06's with spin–orbit coupling, 1.05, which can make the spin splittings many times too large.", "Without the coupling, the valence edge at Γ has three levels within 60 meV. With it, the second pair of levels there lies 33 meV lower than the first, and the third 382 meV lower. That fits one threefold level which the crystal field has split, with a split-off energy of 363 meV, though the levels' orbitals weren't examined.", "Without the coupling, the conduction edge isn't a threefold level that lies clear of the other bands, so it gets no split-off energy.", "Spins at the valence edge: the band's two branches lie within 1 meV of each other. Near Γ they part by 2αk, with a linear coefficient α of 0.15 eV Å along [1 0 0] and next to nothing across it. The spins point towards the point or away from it, in a radial pattern, one way where k lies along [0 0 1] and the other way where it lies across that. Their component along any one axis makes up at most 87% of their squared length, with each direction of k weighted by its splitting squared. By the same measure, Rashba's pattern makes up 0%.", "Spins at the conduction edge: the band's two branches lie within 1 meV of each other. Near Γ they part by 2αk, with a linear coefficient α of 0.13 eV Å along [0 0 1], 0.08 along [1 0 0], and next to nothing at right angles to both. The spins turn the opposite way to k as k goes round the point, in Dresselhaus's pattern. Their component along any one axis makes up at most 72% of their squared length, with each direction of k weighted by its splitting squared. By the same measure, Rashba's pattern makes up 0%."]}, "run_times": {"this_property": ["r²SCAN single point, 2 runs (8 atoms): 10 s (48 k-points) and 18 s (200 k-points) on 4 vCPUs (AMD EPYC).", "r²SCAN single point with band energies, 2 runs (8 atoms, 128 k-points): 15 s (bands at 4 k-points) and 35 s (bands at 115 k-points) on 4 vCPUs (AMD EPYC).", "r²SCAN+SOC single point with band energies (8 atoms, 75 k-points, with a search for the band edges over many further k-points): 38 s on 16 vCPUs (AMD EPYC).", "Together these used 15 vCPU-minutes."]}}